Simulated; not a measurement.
{"material": "amorphous Dy₀.₇Hf₀.₃O₁.₆₅ on monolayer MoS₂", "family": "amorphous insulators on monolayer channels", "design": {"channel": "MoS2", "host": "Dy", "guest": "Hf", "share": 0.3, "nitrogen": 0}, "what": "one periodic stack of amorphous Dy₀.₇Hf₀.₃O₁.₆₅ and monolayer MoS₂, with two interfaces", "formula": "Dy28Hf12Mo12H8O70S24", "method": "A stack is periodic, with one perfect trigonal prismatic sheet of 12 formula units between the two faces of a film of the insulator. The film was melted and quenched alone by the learned potential PET-MAD, with every mass set to 25 u, and four hydrogens on each face, which extra anions balance (two H₂O in an oxide). Restraints kept it within 21 Å, the anions apart, and each hydrogen on an anion near its face. That potential, with D3's dispersion, laid the sheet on the film and set the stack's height. Then r²SCAN+rVV10 relaxed its atoms for up to about eight steps at Γ, and r²SCAN at one other k-point lined up the sheet and the film's middle by the potentials at their atoms. The insulator's edges are medians over 6 cells of the glass alone, which PET-MAD quenched and r²SCAN relaxed. They are from PBE0 with 1/ε∞ of exact exchange, in one snapshot of PET-MAD's zero-point and 300 K vibrations. The sheet is cut from the 2H crystal, as r²SCAN+rVV10 relaxes that. Its edges are the free sheet's in HSE06, each moved as spin–orbit coupling moves r²SCAN's. The code is our DFT code, but for the crystal, the spin–orbit shifts and the glass's ε∞, which are VASP's.", "check_against_measurements": {"summary": "This method failed its check, against 20 barriers for holes by photoemission on MoS₂ and WS₂ of one or more layers. A change of insulator was 1.31 eV off (root mean square), where 0.5 was allowed and predicting no change gives 1.28. The values were 1.0 eV off, and the worst, one each of TiO₂ and ZnO, 2.5 eV. Three changes of channel on silica were 0.95 eV off, against 0.57. Six conduction edges by internal photoemission were from 0.4 eV too low to 1.4 eV too high. These figures are from before hydrogen was tethered to the anions in the melt. The channel's gap, which the barrier for electrons subtracts, is unchecked, as are the density, the permittivity and the bonds.", "properties": {}}, "known_limit": "Where our DFT code holds a lanthanide's 4f shell in the core, it uses pslibrary's PAW files with an added f projector. That projector was set by agreement with VASP, so a repeat in VASP isn't wholly independent.", "caveats": ["The barriers rest on the dipoles of the film's faces, which the potential and the assumed amount of hydrogen set, and the standard errors leave that out. The potential feels no long-range field, and nothing keeps a film unpolarised. So a stack's barriers are for the film's middle, between faces whose own can differ by 2 eV. An insulator that is grown on a sheet may meet it quite differently, and its screening of the sheet's gap isn't included.", "A stack has a gap if r²SCAN gives it over 0.3 eV at its one k-point. The others are averaged in, and the mean is unsound if they are the majority.", "The learned potential treated Dy as Y. DFT has Dy with its 4f shell in the core, so the edges leave out any 4f levels.", "By our own rule, a cell is partly crystallised if its cations' strongest Bragg peak is over half a perfect crystal's. Glassy ones have 0.15 to 0.4 of it, and some lie between.", "The hybrid's gaps of these glasses can miss those of real films by about 2 eV either way. Silica's is 9.9 eV against a measured 8.9 (Afanas'ev and Stesmans, 2000).", "The quick quench leaves defects in some films, such as molecules of water, or silicon with under four anions."], "this_stack": {"electron_barrier_ev": 3.301, "hole_barrier_ev": 0.48, "r2scan_gap_at_one_k_point_ev": 1.513}, "mean_of_all_stacks": {"electron_barrier_ev": 3.273, "hole_barrier_ev": 0.509, "percent_with_a_gap": 100.0}, "partly_crystallised": false, "strongest_bragg_peak_of_the_cations": 0.368, "closest_pair_across_without_hydrogen": {"atoms": "S–O", "angstrom": 2.92}, "hydrogens_on_no_anion": 0, "oxygens_with_two_or_more_hydrogens": 0, "quench_ps": 14.4, "structure_from_learned_potential": {"lattice_angstrom": [[11.0, 0.0, 0.0], [-5.5, 9.526, 0.0], [0.0, 0.0, 22.429]], "sites_fractional": [["Mo", 0.1602, 0.6679, 0.0771], ["S", 0.8276, 0.3298, 0.0119], ["S", 0.8304, 0.3373, 0.1498], ["Mo", 0.3267, 0.0001, 0.0796], ["S", 0.9935, 0.667, 0.0078], ["S", 0.9938, 0.6703, 0.1453], ["Mo", 0.1616, 0.1664, 0.0795], ["S", 0.8275, 0.8377, 0.0084], ["S", 0.828, 0.8318, 0.1478], ["Mo", 0.329, 0.5013, 0.0781], ["S", 0.995, 0.1661, 0.0115], ["S", 0.9964, 0.1676, 0.1498], ["Mo", 0.495, 0.8338, 0.0805], ["S", 0.1599, 0.4986, 0.0092], ["S", 0.1614, 0.5033, 0.1466], ["Mo", 0.4954, 0.3342, 0.0783], ["S", 0.1635, 0.0032, 0.0092], ["S", 0.1593, 0.9989, 0.1483], ["Mo", 0.6615, 0.6689, 0.0771], ["S", 0.3277, 0.333, 0.009], ["S", 0.3302, 0.335, 0.1472], ["Mo", 0.8285, 0.0007, 0.0807], ["S", 0.4939, 0.6694, 0.0091], ["S", 0.4961, 0.666, 0.1482], ["Mo", 0.6623, 0.1672, 0.0822], ["S", 0.3308, 0.8358, 0.0093], ["S", 0.3235, 0.8311, 0.1486], ["Mo", 0.8283, 0.5004, 0.0782], ["S", 0.4969, 0.1667, 0.0118], ["S", 0.4931, 0.1682, 0.1492], ["Mo", 0.9946, 0.8358, 0.077], ["S", 0.6618, 0.5003, 0.0083], ["S", 0.6617, 0.5036, 0.1464], ["Mo", 0.9946, 0.3324, 0.08], ["S", 0.6621, 0.0028, 0.013], ["S", 0.6613, 0.9993, 0.1509], ["O", 0.2297, 0.5449, 0.4404], ["O", 0.3551, 0.8647, 0.4739], ["Dy", 0.0971, 0.1753, 0.4938], ["O", 0.4799, 0.108, 0.3917], ["Dy", 0.5065, 0.9169, 0.3793], ["Dy", 0.7804, 0.4477, 0.606], ["O", 0.8708, 0.9412, 0.3275], ["Hf", 0.9561, 0.4861, 0.7361], ["Dy", 0.221, 0.427, 0.6415], ["O", 0.2867, 0.6572, 0.6335], ["Hf", 0.6965, 0.7665, 0.3439], ["Dy", 0.486, 0.443, 0.2708], ["Dy", 0.1914, 0.1087, 0.6714], ["O", 0.7936, 0.3852, 0.888], ["Dy", 0.362, 0.2408, 0.398], ["Dy", 0.8203, 0.5286, 0.3233], ["O", 0.2052, 0.067, 0.4478], ["O", 0.0628, 0.8157, 0.4744], ["O", 0.4033, 0.2347, 0.3026], ["O", 0.6916, 0.096, 0.3128], ["Dy", 0.0709, 0.8432, 0.7747], ["Dy", 0.0645, 0.2423, 0.7836], ["O", 0.0054, 0.2942, 0.439], ["Dy", 0.5635, 0.6957, 0.6314], ["Dy", 0.191, 0.4165, 0.3545], ["O", 0.8398, 0.0328, 0.7945], ["O", 0.9774, 0.3365, 0.3151], ["Hf", 0.3665, 0.7609, 0.5518], ["O", 0.6324, 0.6501, 0.8799], ["O", 0.1523, 0.711, 0.7246], ["Hf", 0.698, 0.9548, 0.7263], ["O", 0.5775, 0.0292, 0.7755], ["O", 0.2916, 0.4629, 0.2648], ["O", 0.1341, 0.0776, 0.7677], ["O", 0.3628, 0.699, 0.8155], ["Dy", 0.111, 0.7137, 0.6266], ["O", 0.6393, 0.7739, 0.7794], ["O", 0.5784, 0.8782, 0.5569], ["O", 0.945, 0.5335, 0.4446], ["Dy", 0.3464, 0.1764, 0.8137], ["O", 0.1527, 0.6385, 0.5328], ["Dy", 0.7511, 0.1762, 0.8439], ["O", 0.1293, 0.8279, 0.3443], ["Dy", 0.474, 0.354, 0.5576], ["Dy", 0.0303, 0.935, 0.3875], ["O", 0.6829, 0.4555, 0.5054], ["O", 0.3966, 0.158, 0.7201], ["O", 0.036, 0.6106, 0.2702], ["O", 0.4266, 0.4693, 0.3668], ["O", 0.1508, 0.0422, 0.568], ["Dy", 0.4505, 0.5474, 0.8162], ["O", 0.1001, 0.3401, 0.5572], ["O", 0.4963, 0.8411, 0.6909], ["Dy", 0.1622, 0.71, 0.4263], ["Dy", 0.8831, 0.1333, 0.3708], ["O", 0.2575, 0.9419, 0.8285], ["Hf", 0.561, 0.1924, 0.308], ["O", 0.6982, 0.063, 0.4408], ["Hf", 0.7327, 0.9259, 0.4944], ["O", 0.3406, 0.319, 0.6358], ["Dy", 0.4335, 0.9121, 0.8487], ["Dy", 0.541, 0.3942, 0.6992], ["Hf", 0.7388, 0.8557, 0.8531], ["Dy", 0.8967, 0.2081, 0.613], ["Hf", 0.3159, 0.6743, 0.7288], ["O", 0.9185, 0.8279, 0.857], ["O", 0.6233, 0.5361, 0.6212], ["O", 0.9348, 0.6134, 0.7974], ["O", 0.601, 0.7805, 0.4262], ["O", 0.3221, 0.9088, 0.5937], ["O", 0.5246, 0.153, 0.8705], ["O", 0.2767, 0.3335, 0.827], ["O", 0.5763, 0.8262, 0.3086], ["O", 0.6413, 0.9495, 0.8864], ["Hf", 0.2688, 0.989, 0.5138], ["Hf", 0.2401, 0.7992, 0.2857], ["O", 0.7667, 0.8673, 0.6628], ["O", 0.8889, 0.3043, 0.7728], ["O", 0.9136, 0.0044, 0.4439], ["O", 0.5569, 0.4203, 0.7987], ["O", 0.4518, 0.1658, 0.5081], ["O", 0.983, 0.4681, 0.6439], ["Dy", 0.5026, 0.0606, 0.669], ["O", 0.6912, 0.6197, 0.2908], ["O", 0.2964, 0.7184, 0.3476], ["O", 0.339, 0.344, 0.4822], ["O", 0.0575, 0.2104, 0.6752], ["O", 0.9203, 0.6687, 0.5746], ["Hf", 0.8521, 0.6487, 0.4832], ["O", 0.9686, 0.2313, 0.8766], ["O", 0.7698, 0.4558, 0.7044], ["Dy", 0.4319, 0.5638, 0.4563], ["O", 0.1552, 0.4691, 0.7356], ["O", 0.14, 0.1994, 0.3708], ["O", 0.415, 0.9781, 0.2837], ["O", 0.569, 0.2607, 0.6222], ["Dy", 0.9174, 0.8698, 0.5981], ["O", 0.8262, 0.6989, 0.3975], ["O", 0.4262, 0.5571, 0.7101], ["O", 0.6904, 0.3437, 0.3745], ["O", 0.7175, 0.108, 0.6684], ["O", 0.0587, 0.8715, 0.6719], ["O", 0.8363, 0.3177, 0.5388], ["O", 0.8904, 0.0466, 0.5555], ["O", 0.417, 0.598, 0.5524], ["O", 0.6694, 0.3713, 0.2608], ["Dy", 0.7497, 0.5438, 0.8497], ["Dy", 0.6592, 0.2445, 0.462], ["Hf", 0.0303, 0.4362, 0.4993], ["O", 0.7658, 0.7643, 0.5208], ["H", 0.0259, 0.5392, 0.2425], ["H", 0.2369, 0.4457, 0.2292], ["H", 0.6607, 0.0079, 0.2903], ["H", 0.9453, 0.3153, 0.2746], ["H", 0.9791, 0.8605, 0.8914], ["H", 0.5362, 0.1887, 0.9106], ["H", 0.0272, 0.2726, 0.9108], ["H", 0.893, 0.4282, 0.8955]]}, "structure_after_r2scan": {"lattice_angstrom": [[11.0, 0.0, 0.0], [-5.5, 9.526, 0.0], [0.0, 0.0, 22.429]], "sites_fractional": [["Mo", 0.1, 0.6238, 0.0816], ["S", 0.7661, 0.2863, 0.0126], ["S", 0.7704, 0.2925, 0.1518], ["Mo", 0.268, 0.9581, 0.0828], ["S", 0.9347, 0.624, 0.011], ["S", 0.9319, 0.6232, 0.1504], ["Mo", 0.1011, 0.1236, 0.0814], ["S", 0.77, 0.7949, 0.0105], ["S", 0.7672, 0.7895, 0.1504], ["Mo", 0.2692, 0.4582, 0.0802], ["S", 0.9336, 0.1224, 0.012], ["S", 0.935, 0.124, 0.1517], ["Mo", 0.4353, 0.7913, 0.0829], ["S", 0.1006, 0.4577, 0.0114], ["S", 0.1017, 0.457, 0.1502], ["Mo", 0.4349, 0.291, 0.0802], ["S", 0.1031, 0.958, 0.0119], ["S", 0.0994, 0.9566, 0.1517], ["Mo", 0.6024, 0.6257, 0.0786], ["S", 0.2671, 0.2899, 0.0107], ["S", 0.2692, 0.2911, 0.1498], ["Mo", 0.7675, 0.9577, 0.0821], ["S", 0.4347, 0.627, 0.0105], ["S", 0.4379, 0.6234, 0.1499], ["Mo", 0.6013, 0.1237, 0.0835], ["S", 0.2688, 0.792, 0.0131], ["S", 0.2662, 0.7894, 0.1527], ["Mo", 0.7683, 0.4564, 0.0806], ["S", 0.4347, 0.1221, 0.0128], ["S", 0.435, 0.1271, 0.152], ["Mo", 0.9344, 0.7908, 0.0808], ["S", 0.6023, 0.4567, 0.0098], ["S", 0.602, 0.4597, 0.1484], ["Mo", 0.9344, 0.2894, 0.0812], ["S", 0.5996, 0.9577, 0.0138], ["S", 0.6021, 0.9572, 0.1533], ["O", 0.2466, 0.5561, 0.4403], ["O", 0.3729, 0.877, 0.4727], ["Dy", 0.1141, 0.1879, 0.4925], ["O", 0.4969, 0.1173, 0.3901], ["Dy", 0.5223, 0.9281, 0.3796], ["Dy", 0.7987, 0.4603, 0.6044], ["O", 0.8891, 0.9551, 0.3264], ["Hf", 0.9767, 0.5005, 0.7341], ["Dy", 0.2406, 0.4419, 0.6396], ["O", 0.3076, 0.6739, 0.6328], ["Hf", 0.7149, 0.7811, 0.3435], ["Dy", 0.4957, 0.4531, 0.2739], ["Dy", 0.2116, 0.1236, 0.6703], ["O", 0.8161, 0.4033, 0.8895], ["Dy", 0.3842, 0.2528, 0.3998], ["Dy", 0.8337, 0.5424, 0.3236], ["O", 0.2218, 0.08, 0.4468], ["O", 0.0806, 0.8296, 0.4734], ["O", 0.4154, 0.2435, 0.3023], ["O", 0.7092, 0.1115, 0.3101], ["Dy", 0.0943, 0.8584, 0.7726], ["Dy", 0.0861, 0.2574, 0.7819], ["O", 0.023, 0.3087, 0.4366], ["Dy", 0.5826, 0.7097, 0.6303], ["Dy", 0.2042, 0.4235, 0.3565], ["O", 0.8607, 0.05, 0.7944], ["O", 0.9974, 0.3547, 0.3093], ["Hf", 0.3846, 0.7744, 0.551], ["O", 0.6538, 0.6634, 0.8785], ["O", 0.1718, 0.7247, 0.7234], ["Hf", 0.7191, 0.9706, 0.7251], ["O", 0.6025, 0.0479, 0.7757], ["O", 0.3015, 0.4719, 0.2648], ["O", 0.1561, 0.093, 0.7666], ["O", 0.3853, 0.7153, 0.814], ["Dy", 0.1302, 0.7281, 0.6252], ["O", 0.6615, 0.7895, 0.7784], ["O", 0.5962, 0.8895, 0.5562], ["O", 0.9605, 0.545, 0.4436], ["Dy", 0.3683, 0.1915, 0.812], ["O", 0.1705, 0.6516, 0.5314], ["Dy", 0.776, 0.1929, 0.8441], ["O", 0.1428, 0.8357, 0.3438], ["Dy", 0.4923, 0.3693, 0.5564], ["Dy", 0.0482, 0.9478, 0.3866], ["O", 0.7023, 0.4685, 0.5051], ["O", 0.4168, 0.1718, 0.7186], ["O", 0.0493, 0.6061, 0.2721], ["O", 0.4387, 0.4792, 0.3665], ["O", 0.1692, 0.0567, 0.5667], ["Dy", 0.4709, 0.5618, 0.8139], ["O", 0.1185, 0.3537, 0.5557], ["O", 0.5173, 0.8571, 0.6911], ["Dy", 0.1783, 0.7209, 0.4261], ["Dy", 0.9003, 0.1459, 0.3693], ["O", 0.2818, 0.9577, 0.8268], ["Hf", 0.5727, 0.2009, 0.3069], ["O", 0.7169, 0.0772, 0.4388], ["Hf", 0.7509, 0.9401, 0.4934], ["O", 0.3605, 0.3342, 0.635], ["Dy", 0.4596, 0.9291, 0.8459], ["Dy", 0.5599, 0.4074, 0.6971], ["Hf", 0.761, 0.8708, 0.8516], ["Dy", 0.916, 0.2217, 0.6121], ["Hf", 0.3357, 0.6885, 0.7275], ["O", 0.9408, 0.8446, 0.8555], ["O", 0.6437, 0.5508, 0.6195], ["O", 0.9545, 0.6291, 0.7949], ["O", 0.6181, 0.7933, 0.425], ["O", 0.341, 0.9234, 0.5925], ["O", 0.5492, 0.1697, 0.8712], ["O", 0.297, 0.3482, 0.8257], ["O", 0.5967, 0.8432, 0.3076], ["O", 0.6671, 0.9664, 0.8876], ["Hf", 0.2853, 0.0018, 0.5126], ["Hf", 0.2509, 0.8021, 0.286], ["O", 0.7866, 0.8833, 0.6612], ["O", 0.9109, 0.3215, 0.7732], ["O", 0.93, 0.0178, 0.4422], ["O", 0.5752, 0.4325, 0.7967], ["O", 0.4676, 0.1817, 0.5036], ["O", 0.0035, 0.4827, 0.6421], ["Dy", 0.5211, 0.0743, 0.6668], ["O", 0.7035, 0.6309, 0.2902], ["O", 0.3141, 0.7292, 0.3479], ["O", 0.355, 0.3579, 0.4809], ["O", 0.0778, 0.2252, 0.6741], ["O", 0.9384, 0.6824, 0.5734], ["Hf", 0.8695, 0.6622, 0.4828], ["O", 0.9929, 0.2456, 0.8776], ["O", 0.788, 0.4665, 0.7031], ["Dy", 0.4479, 0.5775, 0.4561], ["O", 0.1755, 0.4829, 0.734], ["O", 0.1547, 0.2093, 0.3709], ["O", 0.4251, 0.9843, 0.2816], ["O", 0.5854, 0.2731, 0.6195], ["Dy", 0.937, 0.8844, 0.5969], ["O", 0.843, 0.7122, 0.3962], ["O", 0.4478, 0.5731, 0.709], ["O", 0.6933, 0.3599, 0.3743], ["O", 0.7366, 0.1232, 0.6678], ["O", 0.079, 0.8859, 0.6706], ["O", 0.8536, 0.3291, 0.5379], ["O", 0.9085, 0.0606, 0.5541], ["O", 0.433, 0.6091, 0.5521], ["O", 0.6833, 0.3811, 0.2596], ["Dy", 0.7684, 0.5553, 0.8457], ["Dy", 0.6774, 0.2593, 0.4611], ["Hf", 0.0471, 0.4483, 0.4986], ["O", 0.7843, 0.7786, 0.5193], ["H", 0.0495, 0.5167, 0.2709], ["H", 0.2344, 0.4426, 0.2329], ["H", 0.6758, 0.0184, 0.2908], ["H", 0.9372, 0.3153, 0.2757], ["H", 0.0088, 0.8849, 0.8873], ["H", 0.5657, 0.2122, 0.91], ["H", 0.0596, 0.3067, 0.9067], ["H", 0.916, 0.4485, 0.8969]]}, "definitions": "The barrier for holes is the channel's valence edge less the insulator's, and that for electrons is the insulator's conduction edge less the channel's. By our own rule, the glass's valence edge passes over one filled level for every 20 anions, which in oxides usually puts it 0.2 to 0.7 eV under the highest, and with nitrogen can put it further. Its conduction edge passes over up to as many empty levels that are spread over fewer than ten atoms.", "run_times": ["r²SCAN and HSE06 on the channel in our DFT code, 2 runs (3 to 12 atoms): 8 to 30 s each on 16 vCPUs (AMD EPYC, Intel Xeon).", "melt, quench and vibrations of the glass with PET-MAD, 6 runs (98 atoms): 1,525 to 2,389 s each on 4 vCPUs (AMD EPYC).", "r²SCAN relaxation of the glass in our DFT code, 6 runs (98 atoms): 122 to 829 s each on 16 vCPUs (AMD EPYC).", "levels of the glass in our DFT code, once with HSE06 and twice with dielectric-dependent PBE0, 6 runs (98 atoms): 315 to 816 s each on 16 vCPUs (AMD EPYC, Intel Xeon).", "melt and quench of the film with PET-MAD, 16 runs (118 atoms): 1,806 to 2,232 s each on 4 vCPUs (AMD EPYC).", "relaxation of the sheet on the film with PET-MAD and D3, 16 runs (154 atoms): 450 to 944 s each on 4 vCPUs (AMD EPYC).", "r²SCAN+rVV10 relaxation of the stack in our DFT code, 16 runs (154 atoms): 80 to 267 s each on 16 vCPUs (AMD EPYC, Intel Xeon)."]}